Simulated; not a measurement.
{"subject": "Diffusion of the Hf interstitial, at charge +4, along the (100) twin boundary of HfO2 (monoclinic)", "series": ["Interstitials diffusing along the (100) twin boundary of HfO2 (monoclinic), in which the moving element or its charge changes", "Diffusion of the Hf interstitial, at charge +4, along grain boundaries of HfO2 (monoclinic), in which the boundary changes"], "method": "Plane-wave PAW r²SCAN, at a cutoff of 540 eV, with no spin–orbit coupling, zero-point energy, tunnelling or entropy. The periodic cell has 288 sites and one defect, 10.6 Å from its images. Its size is fixed, as are the atoms at its second boundary, 15.1 Å away. The perfect crystal's cell has 240 sites, and meshes that are about as dense. A learned potential proposed the defect's forms and the hops between them, some of several atoms at once, within about 4.5 Å of the boundary. An optimiser of ours then relaxed on r²SCAN's forces the forms that might be lowest, and the forms and saddles of the lowest routes, aiming at 0.03 eV/Å, on 2 k-points and with a Gaussian smearing of 0.01 eV. Those runs had no spin. For some lesser hop it found only a path that stays under the route's top, and no saddle. Hops in which atoms pass from site to site in a ring round the cell were left out. Each relaxed hop was traced from end to end, in steps that move no atom by more than about 0.7 Å, so a short one may have no points but its ends and its top. No frequencies were calculated. Each energy is a single point on 2 k-points, with a search for lower electronic states, extrapolated from a smearing of 0.01 eV. In the hybrids that search is the program's lighter one. The other methods are such single points on r²SCAN's deciding structures, on 2 k-points, scaled to their own volume of HfO2: HSE06 (510 eV, lengths × 1), DD-PBE0 (510 eV, lengths × 1.001) and PBEsol (510 eV, lengths × 0.9974). Lengths, charges and moments are r²SCAN's. DD-PBE0 is a dielectric-dependent hybrid, whose share of exact exchange, 0.22, is one over r²SCAN's electronic permittivity of the host. The cell's charge is fixed, on a uniform background, with no correction for its images. Levels are means over the k-points, counted from the perfect crystal's valence edge. One with little share near the defect is the host's. The cell's charge bends the bands, and so shifts them by tenths of an eV or more. A route is a chain of hops that carries the defect on without end, at least partly along the named direction, and its migration barrier is its highest point over that defect's lowest form. Of the host's atoms only Hf was sent from site to site, so forms and routes with antisites weren't sought, though any that turned up count. They could raise or lower the barrier. The clean boundary has the crystal's composition, and a strongly bound defect may mean that a real one doesn't. Each migration barrier counts from the lowest state in its own cell, so where the boundary binds the mover it can have a higher one than the crystal and still carry more.", "known_errors": "In random cases with a gap, a second search, twice as hard and on another potential, changed the easiest direction's value by 0.14 eV on average (10% of the mean value), and by over 0.1 eV in 2 of 12, and the other direction's by 0.05 eV on average (3% of the mean value), and by over 0.1 eV in 1 of 10. In tests, mostly of metals' grain boundaries, a new search in a cell of about twice the area changed the easiest direction's value by 0.15 eV on average (8% of the mean value), and by over 0.1 eV in 7 of 12, and the other direction's by 0.13 eV on average (6% of the mean value), and by over 0.1 eV in 3 of 11. One ordered boundary or interface at 0 K isn't a real one, which is more disordered and has many routes.", "lab_check": "This sort missed its lab check, of migration barriers in oxides. The mean error of r²SCAN was 2.69 eV for 6 measured activation energies, none in HfO₂ (75% of their size, with all of ours too low). Differences between movers in one oxide were off by 2.33 eV, or 166% of their measured size. A measured one can include the cost of forming the defect, which a migration barrier doesn't.", "clean_boundary": {"method": "r²SCAN", "crystal": "monoclinic", "disorientation_deg": 180.0, "energy_J_m2": 0.073, "excess_volume_A": 0.02, "work_of_separation_J_m2": 3.77, "roomiest_hole_radius_A": 2.03, "roomiest_hole_radius_in_the_bulk_A": 2.03, "repeat_in_coincidence_cells": 1, "found_by": "A search of 1,603 trials on interatomic potentials, ranked by the learned PET-MAD, varied the grains' slide, the boundary's number of atoms and its repeat, at the crystal's composition. r²SCAN relaxed the lowest candidates, and this is the lowest of those that ended soundly, or the simplest that ties with it."}, "gap_of_the_perfect_crystal_eV": {"r²SCAN": 4.59, "HSE06": 5.68, "DD-PBE0": 6.15, "PBEsol": 4.0}, "in_the_perfect_crystal": [{"defect": "the Hf interstitial", "searched": {"PET-MAD": {"starts": 89, "forms": 9, "paths": 125}, "r²SCAN": {"forms": 8, "paths": 2, "further_tops_looked_at": 3}}, "forms": [{"form": "A", "Hf_atom_farthest_off_a_site": {"neighbours_A": {"O": [1.97, 1.99, 2.05, 2.08, 2.13, 2.31]}, "next_atom_beyond_those_A": 2.48, "Voronoi_volume_A3": 8.9, "from_the_nearest_Hf_site_A": 2.15, "Bader_charge_e": 2.5}, "host_atoms_well_off_their_sites": 1, "levels": {"r²SCAN": {"highest_filled": {"eV": -0.02, "share_near_the_defect": 0.0}, "lowest_empty": {"eV": 3.37, "share_near_the_defect": 0.79}}, "HSE06": {"highest_filled": {"eV": -0.01, "share_near_the_defect": 0.0}, "lowest_empty": {"eV": 4.39, "share_near_the_defect": 0.8}}}, "over_the_lowest_form_eV": {"r²SCAN": 0.0}}, {"form": "B", "Hf_atom_farthest_off_a_site": {"neighbours_A": {"O": [1.99, 2.02, 2.04, 2.06, 2.12, 2.28, 2.37]}, "next_atom_beyond_those_A": 2.82, "Voronoi_volume_A3": 8.7, "from_the_nearest_Hf_site_A": 1.96, "Bader_charge_e": 2.54}, "host_atoms_well_off_their_sites": 2, "levels": {"r²SCAN": {"highest_filled": {"eV": -0.03, "share_near_the_defect": 0.01}, "lowest_empty": {"eV": 3.85, "share_near_the_defect": 0.71}}}, "over_the_lowest_form_eV": {"r²SCAN": 0.32}}, {"form": "C", "Hf_atom_farthest_off_a_site": {"neighbours_A": {"O": [1.99, 1.99, 2.0, 2.01, 2.17, 2.22]}, "next_atom_beyond_those_A": 2.76, "Voronoi_volume_A3": 8.8, "from_the_nearest_Hf_site_A": 2.26, "Bader_charge_e": 2.55}, "host_atoms_well_off_their_sites": 1, "levels": {"r²SCAN": {"highest_filled": {"eV": -0.02, "share_near_the_defect": 0.01}, "lowest_empty": {"eV": 3.4, "share_near_the_defect": 0.77}}}, "over_the_lowest_form_eV": {"r²SCAN": 0.47}}, {"form": "D", "Hf_atom_farthest_off_a_site": {"neighbours_A": {"O": [1.95, 1.97, 2.06, 2.12, 2.28, 2.29, 2.39]}, "next_atom_beyond_those_A": 2.64, "Voronoi_volume_A3": 9.1, "from_the_nearest_Hf_site_A": 2.08, "Bader_charge_e": 2.55}, "host_atoms_well_off_their_sites": 2, "levels": {"r²SCAN": {"highest_filled": {"eV": -0.03, "share_near_the_defect": 0.02}, "lowest_empty": {"eV": 3.6, "share_near_the_defect": 0.77}}}, "over_the_lowest_form_eV": {"r²SCAN": 1.41}}, {"form": "E", "Hf_atom_farthest_off_a_site": {"neighbours_A": {"O": [1.94, 1.97, 2.08, 2.15, 2.17, 2.25, 2.49]}, "next_atom_beyond_those_A": 2.79, "Voronoi_volume_A3": 9.0, "from_the_nearest_Hf_site_A": 2.14, "Bader_charge_e": 2.56}, "host_atoms_well_off_their_sites": 2, "levels": {"r²SCAN": {"highest_filled": {"eV": -0.03, "share_near_the_defect": 0.02}, "lowest_empty": {"eV": 3.78, "share_near_the_defect": 0.79}}}, "over_the_lowest_form_eV": {"r²SCAN": 1.48}}, {"form": "F", "Hf_atom_farthest_off_a_site": {"neighbours_A": {"O": [1.96, 1.99, 2.03, 2.05, 2.06, 2.39]}, "next_atom_beyond_those_A": 2.87, "Voronoi_volume_A3": 9.2, "from_the_nearest_Hf_site_A": 1.82, "Bader_charge_e": 2.53}, "host_atoms_well_off_their_sites": 3, "levels": {"r²SCAN": {"highest_filled": {"eV": -0.03, "share_near_the_defect": 0.01}, "lowest_empty": {"eV": 3.59, "share_near_the_defect": 0.78}}}, "over_the_lowest_form_eV": {"r²SCAN": 1.59}}, {"form": "G", "Hf_atom_farthest_off_a_site": {"neighbours_A": {"O": [1.94, 1.99, 2.05, 2.12, 2.15, 2.23]}, "next_atom_beyond_those_A": 2.62, "Voronoi_volume_A3": 9.1, "from_the_nearest_Hf_site_A": 2.08, "Bader_charge_e": 2.52}, "host_atoms_well_off_their_sites": 2, "levels": {"r²SCAN": {"highest_filled": {"eV": 0.04, "share_near_the_defect": 0.01}, "lowest_empty": {"eV": 3.38, "share_near_the_defect": 0.81}}}, "over_the_lowest_form_eV": {"r²SCAN": 1.73}}, {"form": "H", "Hf_atom_farthest_off_a_site": {"neighbours_A": {"O": [1.97, 2.0, 2.04, 2.06, 2.15, 2.19]}, "next_atom_beyond_those_A": 2.7, "Voronoi_volume_A3": 9.1, "from_the_nearest_Hf_site_A": 2.17, "Bader_charge_e": 2.54}, "host_atoms_well_off_their_sites": 2, "levels": {"r²SCAN": {"highest_filled": {"eV": 0.02, "share_near_the_defect": 0.05}, "lowest_empty": {"eV": 3.72, "share_near_the_defect": 0.79}}}, "over_the_lowest_form_eV": {"r²SCAN": 1.92}}], "main_hops": [{"hop": 1, "between_forms": ["G", "A"], "atoms_that_move_A": [["Hf", 1.94]], "Hf_at_the_top": {"neighbours_A": {"O": [1.91, 1.99, 2.01, 2.05, 2.15]}, "next_atom_beyond_those_A": 2.78, "Voronoi_volume_A3": 9.8, "Bader_charge_e": 2.51}, "levels": {"r²SCAN": {"highest_filled": {"eV": -0.01, "share_near_the_defect": 0.13}, "lowest_empty": {"eV": 3.5, "share_near_the_defect": 0.9}}, "HSE06": {"highest_filled": {"eV": -0.01, "share_near_the_defect": 0.13}, "lowest_empty": {"eV": 4.49, "share_near_the_defect": 0.91}}}, "top_over_its_two_ends_eV": {"r²SCAN": [0.5, 2.23]}, "top_over_the_lowest_form_eV": {"r²SCAN": 2.23}}, {"hop": 2, "between_forms": ["A", "G"], "atoms_that_move_A": [["Hf", 1.52], ["Hf", 1.17]], "Hf_at_the_top": {"neighbours_A": {"O": [1.91, 1.95, 2.04, 2.12]}, "next_atom_beyond_those_A": 2.53, "Voronoi_volume_A3": 10.6, "Bader_charge_e": 2.63}, "levels": {"r²SCAN": {"highest_filled": {"eV": -0.02, "share_near_the_defect": 0.12}, "lowest_empty": {"eV": 3.2, "share_near_the_defect": 0.88}}, "HSE06": {"highest_filled": {"eV": -0.01, "share_near_the_defect": 0.1}, "lowest_empty": {"eV": 4.22, "share_near_the_defect": 0.88}}}, "top_over_its_two_ends_eV": {"r²SCAN": [2.28, 0.55]}, "top_over_the_lowest_form_eV": {"r²SCAN": 2.28}}], "lowest_route_in_any_direction": {"hops_in_a_repeat": 3, "repeat_A": 5.11, "highest_hop": 2, "migration_barrier_eV": {"r²SCAN": 2.28, "HSE06": 2.28, "DD-PBE0": 2.26, "PBEsol": 2.18}}}], "at_the_boundary": [{"defect": "the Hf interstitial", "searched": {"PET-MAD": {"starts": 114, "forms": 15, "paths": 170}, "r²SCAN": {"forms": 14, "paths": 7, "further_tops_looked_at": 5}}, "forms": [{"form": "A", "Hf_atom_farthest_off_a_site": {"height_A": 3.16, "neighbours_A": {"O": [1.96, 1.99, 2.07, 2.08, 2.12, 2.29]}, "next_atom_beyond_those_A": 2.48, "Voronoi_volume_A3": 8.9, "from_the_nearest_Hf_site_A": 2.11, "Bader_charge_e": 2.51}, "host_atoms_well_off_their_sites": 1, "levels": {"r²SCAN": {"highest_filled": {"eV": 0.35, "share_near_the_defect": 0.0}, "lowest_empty": {"eV": 3.02, "share_near_the_defect": 0.79}}, "HSE06": {"highest_filled": {"eV": 0.39, "share_near_the_defect": 0.0}, "lowest_empty": {"eV": 4.0, "share_near_the_defect": 0.8}}}, "over_the_lowest_form_eV": {"r²SCAN": 0.0}}, {"form": "B", "Hf_atom_farthest_off_a_site": {"height_A": 1.92, "neighbours_A": {"O": [1.94, 1.99, 2.03, 2.07, 2.09]}, "next_atom_beyond_those_A": 2.42, "Voronoi_volume_A3": 9.2, "from_the_nearest_Hf_site_A": 2.23, "Bader_charge_e": 2.48}, "host_atoms_well_off_their_sites": 1, "levels": {"r²SCAN": {"highest_filled": {"eV": 0.25, "share_near_the_defect": 0.0}, "lowest_empty": {"eV": 3.1, "share_near_the_defect": 0.76}}}, "over_the_lowest_form_eV": {"r²SCAN": 0.16}}, {"form": "C", "Hf_atom_farthest_off_a_site": {"height_A": 2.61, "neighbours_A": {"O": [1.99, 1.99, 2.0, 2.02, 2.13, 2.18]}, "next_atom_beyond_those_A": 2.75, "Voronoi_volume_A3": 8.7, "from_the_nearest_Hf_site_A": 2.2, "Bader_charge_e": 2.55}, "host_atoms_well_off_their_sites": 1, "levels": {"r²SCAN": {"highest_filled": {"eV": 0.32, "share_near_the_defect": 0.0}, "lowest_empty": {"eV": 3.22, "share_near_the_defect": 0.75}}}, "over_the_lowest_form_eV": {"r²SCAN": 0.18}}, {"form": "D", "Hf_atom_farthest_off_a_site": {"height_A": 3.28, "neighbours_A": {"O": [2.0, 2.04, 2.05, 2.05, 2.12, 2.27, 2.33]}, "next_atom_beyond_those_A": 2.84, "Voronoi_volume_A3": 8.8, "from_the_nearest_Hf_site_A": 1.9, "Bader_charge_e": 2.55}, "host_atoms_well_off_their_sites": 2, "levels": {"r²SCAN": {"highest_filled": {"eV": 0.31, "share_near_the_defect": 0.0}, "lowest_empty": {"eV": 3.53, "share_near_the_defect": 0.71}}}, "over_the_lowest_form_eV": {"r²SCAN": 0.28}}, {"form": "E", "Hf_atom_farthest_off_a_site": {"height_A": 1.76, "neighbours_A": {"O": [2.0, 2.03, 2.04, 2.04, 2.12, 2.35, 2.36]}, "next_atom_beyond_those_A": 2.81, "Voronoi_volume_A3": 8.8, "from_the_nearest_Hf_site_A": 2.02, "Bader_charge_e": 2.53}, "host_atoms_well_off_their_sites": 1, "levels": {"r²SCAN": {"highest_filled": {"eV": 0.25, "share_near_the_defect": 0.0}, "lowest_empty": {"eV": 3.42, "share_near_the_defect": 0.72}}}, "over_the_lowest_form_eV": {"r²SCAN": 0.82}}, {"form": "F", "Hf_atom_farthest_off_a_site": {"height_A": 3.27, "neighbours_A": {"O": [1.97, 1.98, 2.05, 2.13, 2.27, 2.3, 2.35]}, "next_atom_beyond_those_A": 2.65, "Voronoi_volume_A3": 9.1, "from_the_nearest_Hf_site_A": 2.0, "Bader_charge_e": 2.56}, "host_atoms_well_off_their_sites": 2, "levels": {"r²SCAN": {"highest_filled": {"eV": 0.31, "share_near_the_defect": 0.0}, "lowest_empty": {"eV": 3.24, "share_near_the_defect": 0.78}}}, "over_the_lowest_form_eV": {"r²SCAN": 1.31}}, {"form": "G", "Hf_atom_farthest_off_a_site": {"height_A": 3.65, "neighbours_A": {"O": [1.95, 1.97, 2.07, 2.14, 2.16, 2.23]}, "next_atom_beyond_those_A": 2.56, "Voronoi_volume_A3": 9.0, "from_the_nearest_Hf_site_A": 2.17, "Bader_charge_e": 2.56}, "host_atoms_well_off_their_sites": 2, "levels": {"r²SCAN": {"highest_filled": {"eV": 0.31, "share_near_the_defect": 0.0}, "lowest_empty": {"eV": 3.51, "share_near_the_defect": 0.78}}}, "over_the_lowest_form_eV": {"r²SCAN": 1.39}}, {"form": "H", "Hf_atom_farthest_off_a_site": {"height_A": 1.43, "neighbours_A": {"O": [1.94, 1.95, 2.06, 2.07, 2.14, 2.16]}, "next_atom_beyond_those_A": 2.87, "Voronoi_volume_A3": 9.1, "from_the_nearest_Hf_site_A": 1.73, "Bader_charge_e": 2.55}, "host_atoms_well_off_their_sites": 2, "levels": {"r²SCAN": {"highest_filled": {"eV": 0.21, "share_near_the_defect": 0.0}, "lowest_empty": {"eV": 3.45, "share_near_the_defect": 0.75}}}, "over_the_lowest_form_eV": {"r²SCAN": 1.44}}, {"form": "I", "Hf_atom_farthest_off_a_site": {"height_A": 1.35, "neighbours_A": {"O": [1.96, 1.96, 2.13, 2.14, 2.16, 2.26, 2.37]}, "next_atom_beyond_those_A": 2.78, "Voronoi_volume_A3": 9.0, "from_the_nearest_Hf_site_A": 2.12, "Bader_charge_e": 2.55}, "host_atoms_well_off_their_sites": 2, "levels": {"r²SCAN": {"highest_filled": {"eV": 0.25, "share_near_the_defect": 0.0}, "lowest_empty": {"eV": 3.12, "share_near_the_defect": 0.79}}}, "over_the_lowest_form_eV": {"r²SCAN": 1.59}}, {"form": "J", "Hf_atom_farthest_off_a_site": {"height_A": 0.95, "neighbours_A": {"O": [1.98, 2.02, 2.04, 2.07, 2.15, 2.28, 2.44]}, "next_atom_beyond_those_A": 2.8, "Voronoi_volume_A3": 9.0, "from_the_nearest_Hf_site_A": 2.09, "Bader_charge_e": 2.52}, "host_atoms_well_off_their_sites": 2, "levels": {"r²SCAN": {"highest_filled": {"eV": 0.2, "share_near_the_defect": 0.0}, "lowest_empty": {"eV": 2.98, "share_near_the_defect": 0.8}}}, "over_the_lowest_form_eV": {"r²SCAN": 1.96}}], "main_hops": [{"hop": 1, "between_forms": ["B", "H"], "atoms_that_move_A": [["Hf", 1.48], ["O", 0.91]], "Hf_at_the_top": {"height_A": 1.46, "neighbours_A": {"O": [1.93, 1.94, 2.02, 2.07, 2.08]}, "next_atom_beyond_those_A": 2.56, "Voronoi_volume_A3": 9.5, "Bader_charge_e": 2.55}, "levels": {"r²SCAN": {"highest_filled": {"eV": 0.25, "share_near_the_defect": 0.0}, "lowest_empty": {"eV": 3.28, "share_near_the_defect": 0.92}}}, "top_over_its_two_ends_eV": {"r²SCAN": [1.44, 0.15]}, "top_over_the_lowest_form_eV": {"r²SCAN": 1.59}}, {"hop": 2, "between_forms": ["I", "B"], "atoms_that_move_A": [["Hf", 1.62], ["Hf", 0.84]], "Hf_at_the_top": {"height_A": 1.58, "neighbours_A": {"O": [1.93, 1.99, 2.09, 2.12, 2.2]}, "next_atom_beyond_those_A": 2.63, "Voronoi_volume_A3": 10.2, "Bader_charge_e": 2.68}, "levels": {"r²SCAN": {"highest_filled": {"eV": 0.3, "share_near_the_defect": 0.0}, "lowest_empty": {"eV": 3.14, "share_near_the_defect": 0.82}}}, "top_over_its_two_ends_eV": {"r²SCAN": [0.31, 1.74]}, "top_over_the_lowest_form_eV": {"r²SCAN": 1.9}}, {"hop": 3, "between_forms": ["B", "H"], "atoms_that_move_A": [["Hf", 1.75], ["Hf", 1.63], ["O", 1.0]], "Hf_at_the_top": {"height_A": 1.48, "neighbours_A": {"O": [1.92, 1.96, 1.99, 2.09, 2.14, 2.41]}, "next_atom_beyond_those_A": 2.85, "Voronoi_volume_A3": 9.1, "Bader_charge_e": 2.47}, "levels": {"r²SCAN": {"highest_filled": {"eV": 0.21, "share_near_the_defect": 0.0}, "lowest_empty": {"eV": 3.47, "share_near_the_defect": 0.88}}, "HSE06": {"highest_filled": {"eV": 0.24, "share_near_the_defect": 0.0}, "lowest_empty": {"eV": 4.45, "share_near_the_defect": 0.88}}}, "top_over_its_two_ends_eV": {"r²SCAN": [1.98, 0.7]}, "top_over_the_lowest_form_eV": {"r²SCAN": 2.14}}, {"hop": 4, "between_forms": ["B", "J"], "atoms_that_move_A": [["Hf", 1.55], ["Hf", 1.1]], "Hf_at_the_top": {"height_A": 1.77, "neighbours_A": {"O": [1.9, 1.95, 2.09, 2.09]}, "next_atom_beyond_those_A": 2.44, "Voronoi_volume_A3": 10.5, "Bader_charge_e": 2.62}, "levels": {"r²SCAN": {"highest_filled": {"eV": 0.2, "share_near_the_defect": 0.0}, "lowest_empty": {"eV": 3.01, "share_near_the_defect": 0.84}}}, "top_over_its_two_ends_eV": {"r²SCAN": [2.07, 0.27]}, "top_over_the_lowest_form_eV": {"r²SCAN": 2.23}}, {"hop": 5, "between_forms": ["J", "C"], "atoms_that_move_A": [["Hf", 1.77], ["Hf", 0.9]], "Hf_at_the_top": {"height_A": 0.48, "neighbours_A": {"O": [1.95, 2.01, 2.02, 2.03, 2.1]}, "next_atom_beyond_those_A": 2.57, "Voronoi_volume_A3": 9.8, "Bader_charge_e": 2.55}, "levels": {"r²SCAN": {"highest_filled": {"eV": 0.19, "share_near_the_defect": 0.0}, "lowest_empty": {"eV": 3.37, "share_near_the_defect": 0.88}}, "HSE06": {"highest_filled": {"eV": 0.22, "share_near_the_defect": 0.0}, "lowest_empty": {"eV": 4.37, "share_near_the_defect": 0.88}}}, "top_over_its_two_ends_eV": {"r²SCAN": [0.43, 2.21]}, "top_over_the_lowest_form_eV": {"r²SCAN": 2.39}}, {"hop": 6, "between_forms": ["I", "B"], "atoms_that_move_A": [["Hf", 2.02]], "Hf_at_the_top": {"height_A": 1.07, "neighbours_A": {"O": [1.92, 1.95, 1.99, 2.01, 2.23]}, "next_atom_beyond_those_A": 2.89, "Voronoi_volume_A3": 10.0, "Bader_charge_e": 2.52}, "levels": {"r²SCAN": {"highest_filled": {"eV": 0.25, "share_near_the_defect": 0.0}, "lowest_empty": {"eV": 3.46, "share_near_the_defect": 0.83}}, "HSE06": {"highest_filled": {"eV": 0.29, "share_near_the_defect": 0.0}, "lowest_empty": {"eV": 4.43, "share_near_the_defect": 0.84}}}, "top_over_its_two_ends_eV": {"r²SCAN": [0.83, 2.26]}, "top_over_the_lowest_form_eV": {"r²SCAN": 2.42}}], "lowest_route_along_[010]": {"hops_in_a_repeat": 10, "repeat_A": {"[010]": 5.18, "[001]": 0.0}, "highest_hop": 6, "migration_barrier_eV": {"r²SCAN": 2.42, "HSE06": 2.45, "DD-PBE0": 2.43, "PBEsol": 2.33}}, "lowest_route_along_[001]": {"hops_in_a_repeat": 2, "repeat_A": {"[010]": 0.0, "[001]": 5.3}, "highest_hop": 3, "migration_barrier_eV": {"r²SCAN": 2.14, "HSE06": 2.11, "DD-PBE0": 2.09, "PBEsol": 2.11}}}], "result": {"in the perfect crystal": {"migration_barrier_eV": {"r²SCAN": 2.28, "HSE06": 2.28, "DD-PBE0": 2.26, "PBEsol": 2.18}}, "along [010]": {"migration_barrier_eV": {"r²SCAN": 2.42, "HSE06": 2.45, "DD-PBE0": 2.43, "PBEsol": 2.33}}, "along [001]": {"migration_barrier_eV": {"r²SCAN": 2.14, "HSE06": 2.11, "DD-PBE0": 2.09, "PBEsol": 2.11}}, "easiest_direction_less_the_perfect_crystal_eV": {"r²SCAN": -0.14, "HSE06": -0.17, "DD-PBE0": -0.16, "PBEsol": -0.07}, "agreement": "The methods agree on the sign. In r²SCAN, HSE06, DD-PBE0 and PBEsol the migration barrier is lower along the boundary. They span 0.10 eV, or 59% of the largest. A charged cell gives no segregation energy, so this doesn't say whether the boundary carries more or less than the crystal. A barrier can be higher only because the defect is bound.", "log10_rates": {"about": "The common logarithm of (kT/h) exp(−E/kT), per second, with that migration barrier as E. The prefactor is assumed, and entropies and correlation are left out, so it may be off by a few powers of ten. It's for a defect that is already there.", "at_400_C": {"easiest direction": {"r²SCAN": -2.9, "HSE06": -2.7, "DD-PBE0": -2.5, "PBEsol": -2.7, "spread": 0.4}, "perfect crystal": {"r²SCAN": -3.9, "HSE06": -3.9, "DD-PBE0": -3.8, "PBEsol": -3.2, "spread": 0.7}}, "at_1000_C": {"easiest direction": {"r²SCAN": 5.0, "HSE06": 5.1, "DD-PBE0": 5.2, "PBEsol": 5.1, "spread": 0.2}, "perfect crystal": {"r²SCAN": 4.4, "HSE06": 4.4, "DD-PBE0": 4.5, "PBEsol": 4.8, "spread": 0.4}}}}, "structures": {"of": "the Hf interstitial, at the boundary, relaxed in r²SCAN", "cell_A": [[10.3634, 5.2949, 0.0], [0.0, 10.5898, 0.0], [0.0, 0.0, 30.2967]], "boundary_at_z_A": 15.15, "symbols": "O O O O O O O O O O O O O O O O Hf Hf Hf Hf Hf Hf Hf Hf Hf Hf Hf Hf Hf Hf Hf Hf O O O O O O O O O O O O O O O O O O O O O O O O O O O O O O O O O O O O O O O O O O O O O O O O O O O O O O O O O O O O O O O O O O O O O O O O O O O O O O O O O O O O O O O O O O O O O O O O O O O O O O O O O O O O O O O O O O O O O O O O O O O O O O O O O O O O O O O O O O O O O O O O O O O O O O O O O O O O O O O O O O O O O O O O O O O O O O O O Hf Hf Hf Hf Hf Hf Hf Hf Hf Hf Hf Hf Hf Hf Hf Hf Hf Hf Hf Hf Hf Hf Hf Hf Hf Hf Hf Hf Hf Hf Hf Hf Hf Hf Hf Hf Hf Hf Hf Hf Hf Hf Hf Hf Hf Hf Hf Hf Hf Hf Hf Hf Hf Hf Hf Hf Hf Hf Hf Hf Hf Hf Hf Hf Hf Hf Hf Hf Hf Hf Hf Hf Hf Hf Hf Hf Hf Hf Hf Hf Hf", "lowest_form_A": [[1.28, 3.95, 0.27], [1.31, 1.3, 0.27], [3.9, 1.3, 30.03], [3.87, 3.95, 30.03], [1.28, 9.24, 0.27], [1.31, 6.6, 0.27], [3.9, 6.6, 30.03], [3.87, 9.24, 30.03], [6.46, 9.24, 0.27], [6.49, 6.6, 0.27], [9.08, 6.6, 30.03], [9.05, 9.24, 30.03], [6.46, 14.54, 0.27], [6.49, 11.89, 0.27], [9.08, 11.89, 30.03], [9.05, 14.54, 30.03], [4.97, 0.0, 1.13], [2.8, 2.65, 1.13], [2.38, 0.0, 29.16], [0.21, 2.65, 29.16], [4.97, 5.3, 1.13], [2.8, 7.95, 1.13], [2.38, 5.3, 29.16], [0.21, 7.95, 29.16], [10.15, 5.3, 1.13], [7.99, 7.95, 1.13], [7.56, 5.3, 29.16], [5.4, 7.95, 29.16], [10.15, 10.6, 1.13], [7.99, 13.24, 1.13], [7.56, 10.6, 29.16], [5.4, 13.24, 29.16], [4.31, 1.73, 2.17], [3.46, 4.38, 2.17], [1.73, 2.6, 2.87], [0.86, 5.25, 2.87], [3.84, 0.35, 4.76], [3.92, 2.99, 4.77], [1.33, 0.48, 5.3], [1.25, 3.12, 5.3], [4.32, 0.88, 7.18], [3.44, 3.52, 7.19], [0.84, 4.38, 7.91], [1.74, 1.73, 7.91], [3.83, 4.78, 9.81], [3.92, 2.14, 9.8], [1.32, 4.92, 10.34], [1.25, 2.27, 10.33], [3.44, 2.66, 12.22], [4.29, -0.01, 12.21], [0.82, 3.54, 12.92], [1.7, 0.89, 12.91], [3.87, 1.25, 14.75], [3.82, 3.94, 14.81], [1.26, 4.01, 15.37], [1.3, 1.35, 15.38], [4.3, 0.97, 17.26], [3.48, 3.59, 17.24], [1.7, 0.06, 17.96], [0.87, 2.68, 17.96], [3.89, 5.21, 19.83], [4.06, 2.71, 19.66], [1.24, 4.86, 20.43], [1.4, 2.21, 20.42], [4.31, 1.83, 22.27], [3.46, 4.5, 22.32], [0.91, 3.56, 23.06], [1.67, 0.89, 23.1], [3.91, 0.53, 24.95], [3.87, 3.18, 24.94], [1.24, 0.39, 25.52], [1.36, 3.04, 25.5], [3.45, 5.26, 27.39], [4.34, 2.62, 27.38], [0.88, 4.38, 28.1], [1.72, 1.74, 28.1], [4.31, 7.02, 2.17], [3.46, 9.67, 2.17], [1.73, 7.89, 2.87], [0.86, 10.54, 2.87], [3.84, 5.64, 4.77], [3.92, 8.29, 4.77], [1.33, 5.77, 5.3], [1.25, 8.42, 5.3], [4.32, 6.17, 7.19], [3.44, 8.82, 7.19], [0.83, 9.68, 7.91], [1.74, 7.03, 7.9], [3.83, 10.08, 9.79], [3.92, 7.43, 9.8], [1.32, 10.21, 10.33], [1.26, 7.56, 10.34], [3.46, 7.95, 12.24], [4.3, 5.31, 12.24], [0.84, 8.83, 12.94], [1.74, 6.18, 12.95], [3.89, 6.61, 14.9], [3.88, 9.24, 14.86], [1.28, 9.29, 15.38], [1.28, 6.66, 15.38], [4.37, 6.12, 17.38], [3.52, 8.87, 17.34], [1.69, 5.32, 17.95], [0.9, 8.01, 17.98], [3.89, 10.47, 19.95], [3.92, 7.86, 19.97], [1.22, 10.17, 20.44], [1.4, 7.52, 20.42], [4.36, 7.16, 22.32], [3.42, 9.78, 22.4], [0.9, 8.84, 23.08], [1.72, 6.22, 23.07], [3.93, 5.82, 24.95], [3.86, 8.46, 24.97], [1.25, 5.67, 25.48], [1.34, 8.32, 25.51], [3.44, 10.56, 27.39], [4.33, 7.91, 27.4], [0.87, 9.68, 28.1], [1.72, 7.02, 28.1], [9.5, 7.02, 2.17], [8.64, 9.67, 2.17], [6.91, 7.89, 2.87], [6.04, 10.54, 2.87], [9.02, 5.64, 4.77], [9.11, 8.29, 4.77], [6.51, 5.77, 5.3], [6.44, 8.42, 5.3], [9.5, 6.17, 7.19], [8.62, 8.82, 7.19], [6.02, 9.67, 7.9], [6.92, 7.02, 7.9], [9.01, 10.08, 9.79], [9.1, 7.43, 9.8], [6.5, 10.21, 10.33], [6.43, 7.56, 10.33], [8.63, 7.96, 12.23], [9.47, 5.3, 12.24], [6.03, 8.8, 12.91], [6.91, 6.17, 12.95], [9.07, 6.62, 14.86], [9.04, 9.26, 14.84], [6.46, 9.27, 15.39], [6.48, 6.63, 15.4], [9.4, 6.27, 17.34], [8.72, 8.95, 17.33], [6.76, 5.31, 17.98], [6.13, 8.09, 17.98], [9.11, 10.33, 19.94], [9.1, 7.66, 19.93], [6.43, 10.21, 20.42], [6.65, 7.65, 20.55], [9.52, 7.12, 22.38], [8.63, 9.76, 22.36], [6.05, 8.9, 23.11], [6.88, 6.2, 23.04], [9.1, 5.83, 24.96], [9.05, 8.48, 24.97], [6.44, 5.68, 25.48], [6.53, 8.32, 25.49], [8.62, 10.56, 27.39], [9.52, 7.91, 27.39], [6.06, 9.67, 28.1], [6.9, 7.03, 28.1], [9.5, 12.32, 2.17], [8.64, 14.96, 2.17], [6.91, 13.19, 2.87], [6.04, 15.84, 2.87], [9.02, 10.94, 4.77], [9.1, 13.58, 4.77], [6.51, 11.06, 5.3], [6.43, 13.71, 5.3], [9.5, 11.47, 7.19], [8.62, 14.12, 7.19], [6.02, 14.97, 7.91], [6.92, 12.32, 7.91], [9.01, 15.38, 9.8], [9.11, 12.74, 9.8], [6.5, 15.5, 10.34], [6.44, 12.86, 10.33], [8.64, 13.26, 12.22], [9.48, 10.62, 12.22], [6.01, 14.11, 12.96], [6.92, 11.47, 12.91], [9.07, 11.92, 14.85], [9.02, 14.57, 14.86], [6.41, 14.57, 15.41], [6.49, 11.9, 15.32], [9.46, 11.59, 17.33], [8.68, 14.22, 17.34], [6.92, 10.7, 17.98], [6.1, 13.32, 17.88], [9.08, 15.6, 19.93], [9.13, 12.94, 19.95], [6.33, 15.45, 20.31], [6.59, 12.82, 20.36], [9.52, 12.4, 22.38], [8.65, 15.05, 22.35], [6.1, 14.13, 23.06], [6.88, 11.51, 23.04], [9.1, 11.12, 24.97], [9.04, 13.77, 24.97], [6.42, 10.98, 25.49], [6.52, 13.61, 25.48], [8.62, 15.86, 27.4], [9.51, 13.21, 27.4], [6.06, 14.97, 28.09], [6.89, 12.32, 28.1], [2.37, 4.35, 3.9], [0.22, 1.71, 3.91], [2.8, 1.76, 6.14], [4.96, 4.41, 6.14], [2.36, 3.5, 8.91], [0.21, 0.85, 8.9], [2.79, 0.91, 11.14], [4.96, 3.55, 11.15], [0.18, 5.28, 13.91], [2.32, 2.62, 13.89], [2.71, 5.31, 16.13], [4.96, 2.47, 15.96], [0.19, 0.98, 19.02], [2.19, 3.62, 19.07], [5.0, 3.6, 21.43], [2.72, 0.9, 21.42], [0.21, 1.83, 24.19], [2.39, 4.46, 24.14], [4.97, 4.39, 26.38], [2.81, 1.74, 26.4], [2.37, 9.65, 3.9], [0.22, 7.0, 3.91], [2.8, 7.06, 6.14], [4.96, 9.7, 6.13], [2.36, 8.79, 8.9], [0.21, 6.15, 8.91], [2.79, 6.2, 11.15], [4.95, 8.84, 11.12], [0.2, 10.57, 13.93], [2.37, 7.93, 13.92], [2.79, 10.56, 16.2], [4.99, 7.95, 16.19], [0.24, 6.3, 19.02], [2.35, 8.98, 19.02], [4.98, 9.03, 21.44], [2.8, 6.28, 21.39], [0.21, 7.11, 24.16], [2.37, 9.75, 24.2], [4.97, 9.68, 26.39], [2.82, 7.03, 26.4], [7.55, 9.65, 3.9], [5.4, 7.0, 3.9], [7.98, 7.06, 6.13], [10.14, 9.71, 6.14], [7.54, 8.79, 8.9], [5.39, 6.14, 8.91], [7.98, 6.2, 11.15], [10.13, 8.85, 11.13], [5.4, 10.51, 13.87], [7.56, 7.91, 13.93], [8.0, 10.59, 16.21], [10.13, 7.93, 16.19], [4.97, 4.31, 18.31], [7.68, 9.04, 19.06], [10.14, 8.88, 21.38], [8.05, 6.23, 21.39], [5.4, 7.11, 24.14], [7.58, 9.77, 24.16], [10.15, 9.69, 26.4], [7.99, 7.04, 26.4], [7.55, 14.94, 3.9], [5.4, 12.3, 3.91], [7.99, 12.35, 6.14], [10.14, 15.0, 6.14], [7.55, 14.09, 8.91], [5.39, 11.44, 8.9], [7.97, 11.5, 11.12], [10.15, 14.16, 11.14], [5.38, 15.85, 13.93], [7.58, 13.21, 13.9], [7.96, 15.88, 16.21], [10.15, 13.25, 16.22], [5.41, 11.57, 19.02], [7.76, 14.21, 19.11], [10.2, 14.15, 21.39], [7.99, 11.53, 21.36], [5.4, 12.39, 24.14], [7.58, 15.06, 24.16], [10.14, 14.98, 26.41], [7.99, 12.33, 26.4], [5.44, 6.78, 19.26]], "top_of_the_easiest_route_A": [[1.28, 3.95, 0.27], [1.31, 1.3, 0.27], [3.9, 1.3, 30.03], [3.87, 3.95, 30.03], [1.28, 9.24, 0.27], [1.31, 6.6, 0.27], [3.9, 6.6, 30.03], [3.87, 9.24, 30.03], [6.46, 9.24, 0.27], [6.49, 6.6, 0.27], [9.08, 6.6, 30.03], [9.05, 9.24, 30.03], [6.46, 14.54, 0.27], [6.49, 11.89, 0.27], [9.08, 11.89, 30.03], [9.05, 14.54, 30.03], [4.97, 0.0, 1.13], [2.8, 2.65, 1.13], [2.38, 0.0, 29.16], [0.21, 2.65, 29.16], [4.97, 5.3, 1.13], [2.8, 7.95, 1.13], [2.38, 5.3, 29.16], [0.21, 7.95, 29.16], [10.15, 5.3, 1.13], [7.99, 7.95, 1.13], [7.56, 5.3, 29.16], [5.4, 7.95, 29.16], [10.15, 10.6, 1.13], [7.99, 13.24, 1.13], [7.56, 10.6, 29.16], [5.4, 13.24, 29.16], [4.31, 1.73, 2.18], [3.46, 4.38, 2.18], [1.74, 2.6, 2.88], [0.86, 5.25, 2.88], [3.84, 0.36, 4.78], [3.93, 3.0, 4.77], [1.34, 0.48, 5.31], [1.26, 3.13, 5.31], [4.32, 0.89, 7.2], [3.46, 3.53, 7.2], [0.85, 4.38, 7.9], [1.76, 1.74, 7.92], [3.85, 4.8, 9.8], [3.93, 2.14, 9.83], [1.34, 4.93, 10.32], [1.28, 2.28, 10.35], [3.52, 2.66, 12.26], [4.29, -0.0, 12.28], [0.91, 3.64, 12.89], [1.69, 0.99, 13.04], [3.99, 1.36, 14.86], [3.92, 4.04, 14.88], [1.42, 4.31, 15.19], [1.54, 1.81, 15.66], [4.24, 1.11, 17.4], [3.5, 3.74, 17.35], [1.57, 0.0, 18.02], [0.93, 2.46, 18.08], [3.88, 5.01, 19.91], [3.88, 2.37, 19.95], [1.26, 4.89, 20.35], [1.38, 2.27, 20.56], [4.36, 1.81, 22.38], [3.42, 4.45, 22.35], [0.86, 3.6, 23.11], [1.74, 0.93, 23.1], [3.92, 0.52, 24.98], [3.85, 3.17, 24.98], [1.24, 0.38, 25.52], [1.34, 3.03, 25.51], [3.44, 5.27, 27.4], [4.33, 2.62, 27.41], [0.87, 4.38, 28.11], [1.72, 1.74, 28.11], [4.31, 7.02, 2.18], [3.46, 9.67, 2.18], [1.74, 7.9, 2.88], [0.86, 10.54, 2.88], [3.84, 5.65, 4.77], [3.94, 8.3, 4.77], [1.34, 5.78, 5.3], [1.26, 8.43, 5.31], [4.32, 6.18, 7.18], [3.46, 8.83, 7.19], [0.85, 9.69, 7.93], [1.77, 7.04, 7.91], [3.84, 10.1, 9.83], [3.96, 7.46, 9.8], [1.33, 10.23, 10.37], [1.29, 7.58, 10.32], [3.56, 7.94, 12.23], [4.31, 5.32, 12.24], [0.9, 8.86, 12.93], [1.75, 6.27, 12.89], [3.98, 6.68, 14.85], [3.89, 9.29, 14.86], [1.16, 9.68, 15.52], [1.38, 6.87, 15.37], [4.19, 6.4, 17.4], [3.61, 9.04, 17.38], [1.3, 5.04, 17.73], [1.03, 7.88, 17.94], [3.9, 10.31, 19.95], [3.85, 7.66, 19.95], [1.25, 10.16, 20.5], [1.33, 7.52, 20.45], [4.33, 7.1, 22.37], [3.45, 9.75, 22.39], [0.87, 8.87, 23.1], [1.7, 6.21, 23.06], [3.91, 5.82, 24.97], [3.85, 8.47, 24.98], [1.25, 5.68, 25.5], [1.34, 8.32, 25.51], [3.44, 10.56, 27.41], [4.33, 7.91, 27.41], [0.87, 9.68, 28.11], [1.72, 7.03, 28.11], [9.49, 7.02, 2.18], [8.64, 9.67, 2.18], [6.92, 7.9, 2.88], [6.04, 10.54, 2.88], [9.03, 5.65, 4.78], [9.12, 8.29, 4.77], [6.52, 5.78, 5.31], [6.45, 8.43, 5.31], [9.52, 6.19, 7.2], [8.64, 8.83, 7.18], [6.02, 9.69, 7.91], [6.94, 7.04, 7.92], [9.03, 10.1, 9.79], [9.12, 7.46, 9.82], [6.51, 10.25, 10.33], [6.47, 7.61, 10.34], [8.78, 7.9, 12.32], [9.4, 5.24, 12.13], [6.17, 8.88, 12.94], [6.97, 6.25, 12.96], [9.28, 6.42, 15.07], [9.16, 9.34, 14.98], [6.5, 9.34, 15.39], [6.54, 6.71, 15.39], [9.16, 6.4, 17.71], [8.77, 9.13, 17.48], [6.72, 5.25, 17.97], [6.17, 7.94, 17.98], [9.09, 10.35, 19.98], [9.04, 7.73, 20.05], [6.43, 10.16, 20.47], [6.51, 7.5, 20.46], [9.55, 7.09, 22.36], [8.61, 9.76, 22.4], [6.05, 8.86, 23.09], [6.89, 6.22, 23.13], [9.1, 5.82, 24.98], [9.03, 8.46, 24.98], [6.42, 5.69, 25.53], [6.52, 8.33, 25.52], [8.62, 10.56, 27.41], [9.51, 7.91, 27.4], [6.05, 9.68, 28.11], [6.9, 7.03, 28.11], [9.5, 12.32, 2.18], [8.64, 14.96, 2.18], [6.92, 13.19, 2.88], [6.04, 15.84, 2.88], [9.03, 10.94, 4.77], [9.12, 13.59, 4.77], [6.52, 11.07, 5.31], [6.44, 13.72, 5.3], [9.51, 11.47, 7.18], [8.63, 14.12, 7.18], [6.02, 14.99, 7.9], [6.93, 12.33, 7.9], [9.02, 15.38, 9.76], [9.13, 12.74, 9.77], [6.5, 15.55, 10.32], [6.46, 12.9, 10.32], [8.71, 13.23, 12.22], [9.44, 10.59, 12.21], [6.1, 14.2, 12.9], [6.91, 11.54, 12.89], [9.1, 11.93, 14.85], [9.02, 14.51, 14.83], [6.46, 14.62, 15.38], [6.51, 12.0, 15.37], [9.36, 11.69, 17.35], [8.89, 14.43, 17.38], [6.79, 10.61, 17.98], [6.18, 13.25, 17.96], [9.05, 15.6, 20.06], [9.06, 12.97, 19.92], [6.42, 15.45, 20.46], [6.54, 12.82, 20.45], [9.51, 12.4, 22.38], [8.6, 15.04, 22.42], [6.04, 14.18, 23.1], [6.9, 11.52, 23.1], [9.1, 11.11, 24.98], [9.03, 13.75, 24.99], [6.43, 10.98, 25.52], [6.52, 13.62, 25.52], [8.62, 15.85, 27.4], [9.51, 13.2, 27.41], [6.05, 14.97, 28.11], [6.9, 12.32, 28.11], [2.37, 4.36, 3.9], [0.22, 1.71, 3.9], [2.81, 1.77, 6.13], [4.96, 4.42, 6.12], [2.38, 3.5, 8.9], [0.22, 0.86, 8.91], [2.81, 0.93, 11.18], [4.99, 3.58, 11.14], [0.2, 5.4, 13.84], [2.41, 2.76, 13.93], [2.9, 5.41, 16.19], [4.99, 2.71, 16.27], [0.12, 1.05, 19.48], [2.46, 3.62, 19.14], [4.98, 3.58, 21.4], [2.85, 0.92, 21.42], [0.21, 1.81, 24.16], [2.38, 4.46, 24.16], [4.96, 4.39, 26.4], [2.8, 1.74, 26.4], [2.38, 9.66, 3.9], [0.22, 7.01, 3.9], [2.81, 7.07, 6.12], [4.97, 9.72, 6.13], [2.4, 8.82, 8.9], [0.24, 6.14, 8.88], [2.83, 6.22, 11.11], [5.01, 8.89, 11.15], [0.11, 10.54, 13.71], [2.46, 7.96, 13.88], [3.08, 10.62, 16.23], [5.03, 7.97, 16.28], [0.16, 6.34, 19.11], [2.39, 8.91, 19.11], [4.96, 8.87, 21.38], [2.8, 6.23, 21.38], [0.21, 7.1, 24.17], [2.37, 9.76, 24.17], [4.96, 9.68, 26.4], [2.8, 7.04, 26.4], [7.56, 9.65, 3.9], [5.4, 7.01, 3.9], [8.0, 7.06, 6.13], [10.15, 9.71, 6.12], [7.56, 8.82, 8.88], [5.4, 6.17, 8.88], [7.95, 6.25, 11.11], [10.16, 8.87, 11.14], [5.46, 10.61, 13.92], [7.65, 7.98, 14.0], [7.91, 10.67, 16.26], [10.56, 8.95, 16.68], [5.39, 6.3, 19.11], [7.54, 8.96, 19.12], [10.15, 8.95, 21.42], [7.93, 6.23, 21.45], [5.37, 7.12, 24.18], [7.55, 9.76, 24.17], [10.15, 9.68, 26.39], [7.99, 7.04, 26.4], [7.56, 14.95, 3.9], [5.4, 12.3, 3.9], [8.0, 12.36, 6.12], [10.15, 15.01, 6.14], [7.55, 14.11, 8.88], [5.4, 11.46, 8.9], [7.98, 11.53, 11.11], [10.14, 14.12, 11.06], [5.43, 15.92, 13.9], [7.59, 13.25, 13.92], [7.81, 15.87, 16.27], [10.14, 13.21, 16.23], [5.42, 11.59, 19.12], [7.56, 14.24, 19.09], [10.12, 14.16, 21.43], [7.97, 11.53, 21.39], [5.4, 12.4, 24.18], [7.55, 15.04, 24.2], [10.14, 14.98, 26.4], [7.99, 12.32, 26.4], [0.3, 11.23, 16.63]]}, "run_times": ["search for forms and paths on the learned potential PET-MAD (289 atoms): 11,694 s on 16 vCPUs (AMD EPYC).", "r²SCAN relaxations of forms, paths and saddles in the DFT code, 47 runs (289 atoms): 27 to 141 s each on one H100.", "search for forms and paths on the learned potential PET-MAD, 8 runs (241 to 289 atoms): 3 to 13,495 s each on 8 vCPUs (AMD EPYC, Intel Xeon).", "r²SCAN single point, with a search for lower electronic states, in the DFT code, 27 runs (240 to 289 atoms): 26 to 48 s each on one H100.", "HSE06 stresses of the perfect crystal, for its lattice, in the DFT code (12 atoms): 42 s on 16 vCPUs (AMD EPYC).", "HSE06 single point, with a search for lower electronic states, in the DFT code, 8 runs (241 to 289 atoms): 81 to 131 s each on one H100.", "r²SCAN electronic permittivity of the perfect crystal (12 atoms): 29 s on 16 vCPUs (AMD EPYC).", "DD-PBE0 stresses of the perfect crystal, for its lattice, in the DFT code (12 atoms): 34 s on 16 vCPUs (AMD EPYC).", "DD-PBE0 single point, with a search for lower electronic states, in the DFT code, 8 runs (241 to 289 atoms): 94 to 153 s each on one H100.", "PBEsol stresses of the perfect crystal, for its lattice, in the DFT code (12 atoms): 10 s on 16 vCPUs (AMD EPYC).", "PBEsol single point, with a search for lower electronic states, in the DFT code, 7 runs (241 to 289 atoms): 16 to 24 s each on one H100.", "r²SCAN single point, with a search for lower electronic states, in the DFT code (288 atoms): 37 s on one H200.", "PBEsol single point, with a search for lower electronic states, in the DFT code, 2 runs (240 to 288 atoms): 21 to 22 s each on one H200.", "r²SCAN band edges of the perfect crystal (12 atoms): 5 s on 16 vCPUs (AMD EPYC).", "HSE06 band edges of the perfect crystal (12 atoms): 14 s on 16 vCPUs (AMD EPYC).", "DD-PBE0 band edges of the perfect crystal (12 atoms): 16 s on 16 vCPUs (AMD EPYC).", "PBEsol band edges of the perfect crystal (12 atoms): 4 s on 16 vCPUs (AMD EPYC).", "r²SCAN relaxations of forms, paths and saddles in the DFT code, 42 runs (241 atoms): 175 to 5,480 s each on 16 vCPUs (AMD EPYC 9755, Intel Xeon 6975P-C, Intel Xeon Platinum 8375C, Intel Xeon Platinum 8488C).", "HSE06 single point, with a search for lower electronic states, in the DFT code (240 atoms): 86 s on one H200.", "DD-PBE0 single point, with a search for lower electronic states, in the DFT code (240 atoms): 99 s on one H200."]}